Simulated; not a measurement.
{"property": "adsorption energy", "adsorbate": "CpH", "adsorbate_name": "cyclopentadiene", "adsorbate_formula": "C5H6", "surface": "bare NiSi(010), in the setting Pnma, whose b is the shortest axis", "series": ["Adsorption of CpH on bare silicides and aluminides, changing the compound"], "definition": "The energy of the slab with one adsorbate, less those of the relaxed clean slab and the free adsorbate, so that a negative one means binding. It has no zero-point, thermal or spin–orbit term.", "method": "Plane-wave PAW DFT, with a dipole correction and Gaussian smearing of 0.2 eV, extrapolated to none. r²SCAN+rVV10 relaxed the slabs at a cutoff of 570 eV with a shifted 2×2 mesh, and their energies are single points with a shifted 3×3 mesh. rev-vdW-DF2 and vdW-DF2 each relaxed the lowest structure and its references again, with no search of its own (so a looser form may be lower in it) and with the slab scaled to its own lattice, at 510 eV (570 for vdW-DF2). The free adsorbate is in a box, at Γ with 0.01 eV of smearing, relaxed from a conformer that the learned potential OrbMol chose. The DFT code's cutoffs are the middle of a smooth edge, and its single points have its search for lower electronic states. The slab's runs have no spin.", "slab": "The slab was cut from the bulk crystal, with 5 atomic layers. The lowest 2 are held at the bulk's places. Its cell has 40 Ni and 40 Si, and one adsorbate on one side, which is 0.89 per nm².", "search": "The learned potential PET-MAD with D3 and another learned potential proposed poses from 240 starts and 64 further moves. DFT took a few steps in 10 trials, and went on to relax 4. The search was for the whole molecule, and didn't look for its reactions, whose products may lie much lower. Starts were put in contact, so a barrier may lie between the gas and a structure here.", "known_errors": "This sort of face wasn't checked against measurements. On others r²SCAN+rVV10 mostly bound small adsorbates too strongly, with mean errors of 23% for atoms, radicals and CO on bare metals, 31% for other molecules there and 41% on bare conducting compounds. Against the RPA on its own structures, on Cu, Ru, Mo and TiN, r²SCAN+rVV10 bound molecules more strongly by 0.42 eV on average (44%, in 38 cases), and atoms and radicals by 0.45 eV (12%, in 17). rev-vdW-DF2 did so by 21% and 13%. In 70 random cases, two searches that were at least as thorough as this one differed by over 0.05 eV in five (by up to 1.2 eV, or about 50%), and in a sixth only one of them found a minimum with the molecule whole. So a lower structure is missed in a few per cent or more. In 25 cases, 1.3 to 2 times the area moved the energy by 0.02 eV on average (1%), and 0.19 at most. On ten metallic faces two more held layers moved CO's and O's energies by 0.06 eV on average (2%), and by 0.13 at most.", "notes": ["This five-layer slab takes a (1×2) distortion of up to 0.5 Å, which is calculated and not a measured one, and an adsorbate can change it.", "The energies here count from a higher, metastable form."], "adsorption_energy_eV": {"r²SCAN+rVV10": -2.65, "rev-vdW-DF2": -2.31, "vdW-DF2": -1.29}, "agreement": "The 3 functionals agree on the sign. They span 1.36 eV, or 51% of r²SCAN+rVV10's value.", "log10_of_the_desorption_rate_per_s": {"about": "Only an estimate, which takes the binding energy for the barrier. Its prefactor of 1e16 per second is assumed, and could be off by two or three powers of ten. Each 0.1 eV of error in the energy is about another, and r²SCAN+rVV10 mostly binds too strongly, so the true rate is probably higher, and may lie outside the range. A reaction may come first.", "150 °C": {"r²SCAN+rVV10": -16, "range_over_the_functionals": [-16, 1]}, "300 °C": {"r²SCAN+rVV10": -7, "range_over_the_functionals": [-7, 5]}}, "in_r²SCAN+rVV10": {"geometry": {"about": "A bond here is a distance within 0.4 Å of the sum of two covalent radii, or 0.3 Å with H.", "binding": "2 of its C are each bonded to 1 Si of the surface; 1 of its C is bonded to 1 Ni of the surface.", "bonds_to_the_surface": {"adsorbate C (which had bonds to 2 C and 1 H) to surface Si": {"ang": [1.91, 1.95], "bond_index_ICOBI": [0.79, 0.78]}, "adsorbate C (which had bonds to 2 C and 1 H) to surface Ni": {"ang": [2.31], "bond_index_ICOBI": [0.14]}}, "height_of_its_lowest_C_over_the_outermost_Ni_and_Si_ang": 1.93, "its_most_changed_bonds_free_and_adsorbed_ang": {"C–C": [[1.346, 1.516], [1.346, 1.501], [1.459, 1.365], [1.495, 1.551]], "C–H": [[1.08, 1.096], [1.08, 1.09], [1.082, 1.085], [1.097, 1.096]]}, "largest_move_in_the_slab_but_for_H_ang": {"Si": 0.25}, "shortest_distance_to_its_periodic_images_ang": 5.97}, "parts_of_the_energy_eV": {"straining_the_slab": 0.25, "straining_the_adsorbate": 2.41, "between_its_periodic_images_without_the_slab": 0.0, "joining_the_two_in_those_shapes": -5.31}, "rVV10's_term_within_the_whole_eV": -0.48, "bader_charges_e": {"net_on_the_adsorbate's_atoms": -1.27, "at_its_closest_bonds_before_and_after": {"surface Si": [0.28, 0.97], "adsorbate C (which had bonds to 2 C and 1 H)": [-0.05, -0.64], "surface Ni": [-0.53, -0.36]}}, "dipole_of_the_free_adsorbate_debye": 0.54, "work_function_clean_and_covered_eV": [4.81, 4.21], "d_band_centre_of_the_clean_site_from_the_fermi_level_eV": {"Ni": -1.97}, "other_relaxed_structures": [{"binding": "2 of its C are each bonded to 1 Si of the surface; 2 of its C are each bonded to 1 Ni of the surface.", "closest_bonds": ["adsorbate C (which had bonds to 2 C and 1 H) to surface Si, 1.90 Å", "adsorbate C (which had bonds to 2 C and 1 H) to surface Si, 1.94 Å"], "energy_from_the_same_zero_eV": -2.6}, {"binding": "2 of its C are each bonded to 1 Si of the surface; 2 of its C are each bonded to 1 Ni of the surface.", "closest_bonds": ["adsorbate C (which had bonds to 2 C and 1 H) to surface Si, 1.92 Å", "adsorbate C (which had bonds to 2 C and 1 H) to surface Si, 1.95 Å"], "energy_from_the_same_zero_eV": -2.56}, {"binding": "2 of its C are each bonded to 1 Si of the surface.", "closest_bonds": ["adsorbate C (which had bonds to 2 C and 1 H) to surface Si, 1.94 Å", "adsorbate C (which had bonds to 2 C and 1 H) to surface Si, 1.94 Å"], "energy_from_the_same_zero_eV": -2.49}], "structure": {"about": "In Å, from the slab's nearest atom, with z along the outward normal.", "cell_ang": [[10.179, 0.0, 0.0], [0.0, 11.095, 0.0], [0.0, 0.0, 28.0]], "adsorbate": ["C -1.24 -0.53 2.10", "C -0.09 0.42 1.86", "C -0.70 1.79 2.20", "C -2.20 1.62 1.83", "C -2.42 0.15 2.01", "H -1.13 -1.56 2.42", "H 0.83 0.19 2.39", "H -0.61 1.98 3.27", "H -0.21 2.62 1.68", "H -2.85 2.18 2.51", "H -3.40 -0.29 2.18"], "nearest_atoms_of_the_slab": ["Si 0.00 0.00 0.00", "Si -2.62 2.41 0.09", "Ni -1.77 -1.44 0.04", "Ni 0.75 4.00 -0.13", "Si -5.17 -0.09 -0.12", "Ni -1.76 4.71 -0.19", "Ni -4.29 -2.25 -0.18", "Si 2.48 2.61 -0.12", "Si -0.79 3.12 -1.51", "Ni 0.81 -2.24 -0.22", "Ni -1.62 0.93 -1.52", "Ni -4.29 3.97 -0.10", "Ni 0.90 1.57 -1.53", "Si -2.48 -3.69 -0.09", "Si -3.22 -0.68 -1.53", "Ni -4.18 1.53 -1.43"]}}, "as_the_other_functionals_relaxed_it": {"rev-vdW-DF2": {"lattice_longer_by_percent": 0.9, "binding": "2 of its C are each bonded to 1 Si of the surface; 2 of its C are each bonded to 1 Ni of the surface.", "bond_from_its_C_to_Si_ang": 1.92, "clean_slab's_largest_move_from_r²SCAN+rVV10's_scaled_one_ang": 0.5}, "vdW-DF2": {"lattice_longer_by_percent": 4.0, "binding": "2 of its C are each bonded to 1 Si of the surface.", "bond_from_its_C_to_Si_ang": 1.96, "clean_slab's_largest_move_from_r²SCAN+rVV10's_scaled_one_ang": 0.5}}, "orbital_levels_from_the_vacuum_eV": {"about": "An empty level within 1.2 eV of the vacuum is left out.", "r²SCAN+rVV10": {"free_adsorbate": {"highest_filled": -5.47, "lowest_empty": -1.32}}}, "runs_below": "They are those on the slab with its adsorbate, and any that ran out of memory. The references' had like inputs, and are left out with their warnings. The first steps were stopped after six on purpose, which the DFT code can call a failure.", "run_times": ["relaxations with a learned potential, and not DFT (91 atoms): 38 s on one shared H100.", "search for poses with the learned potential PET-MAD-S 1.6.0 and D3 (91 atoms): 942 s on 16 vCPUs (AMD EPYC).", "r²SCAN+rVV10 first steps from several poses in the DFT code, 3 runs (91 atoms): 340 to 875 s each on 8 vCPUs (AMD EPYC).", "r²SCAN+rVV10 relaxation, 4 runs (91 atoms): 156 to 372 s each on 8 vCPUs (AMD EPYC).", "run in the DFT code that needed more memory: 617 s on 8 vCPUs (AMD EPYC).", "r²SCAN+rVV10 single point (91 atoms): 467 s on 16 vCPUs (AMD EPYC).", "r²SCAN+rVV10 single point, 3 runs (91 atoms): 445 to 504 s each on 8 vCPUs (AMD EPYC).", "rev-vdW-DF2 relaxation (91 atoms): 265 s on 8 vCPUs (AMD EPYC).", "rev-vdW-DF2 single point (91 atoms): 109 s on 8 vCPUs (AMD EPYC).", "vdW-DF2 relaxation (91 atoms): 282 s on 8 vCPUs (AMD EPYC).", "vdW-DF2 single point (91 atoms): 215 s on 8 vCPUs (AMD EPYC)."]}